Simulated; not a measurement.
{"material": "AgMg(110) on V₂C(111) (ζ-Fe₂N structure)", "family": "metal films on conducting carbides and nitrides", "design": {"metal": "AgMg(110)", "substrate": "V2C(111)"}, "interface": "AgMg(110) on V₂C(111) (ζ-Fe₂N structure)", "metal_structure": "caesium chloride", "model": "A clean film on a clean face, at 0 K. It is strained to a common cell with at least six of its atoms to a layer, and never to a smaller one or a multiple of that, even where the two lattices match, so it usually meets the face at many different sites. The work of adhesion is the work to part them, or twice the metal's surface energy if that is less. The contact angle follows from it by the Young–Dupré equation.", "method": "r²SCAN+rVV10 with PAW at 450 eV, in the DFT code. The learned potential PET-MAD searched for the face's reconstruction and the film's placing, and DFT relaxed the lowest that it found, with the ceramic's lower half held and the film's outer layers rigid. There is no dipole correction. Each material's crystal and surface energy, and an insulator's band edges, were calculated once beforehand, and aren't among this design's timed runs.", "check_against_measurements": {"summary": "The work of adhesion was compared with published wetting, mostly read at second hand (Samsonov 1980, Xiao 1996, Nicholas 1998, Frage 2002, and others). Nearly all is of liquid drops, whose works were divided by 0.78, the median ratio of the liquids' measured tensions to the calculated surface energies. Only six pairs on these crystals were scored, too few for a verdict. Changes between Ag, Cu, Co and Ni on TiN were 0.89 J/m² off, against 1.68 for predicting none. The one change of substrate was 2.7 J/m² off, against a single doubtful angle for Co on ZrN, so the least change is supported only for a change of metal. On TiN and TiC, Ag, Cu, Co and Sn came out 0.5 to 1.2 J/m² too high. Pairs that reacted in the laboratory or were disputed were left out, though some are allowed here, such as Co on TiC. The angle was not scored, and the height is unchecked. Those six are all on the rock salt structure. Two that were found later, Cu on Mo₂C and Ag on Ti₂SnC, were missed by 0.1 and 0.2 J/m². The second was calculated to wet fully, so its value is just twice silver's surface energy. The other structures are unchecked, as are films of Sb, Bi and compounds.", "properties": {"work of adhesion": {"bar": "missed, with an error in a change of 1.30 J/m² where at most 0.45 was allowed, on 4 independent changes where 8 were needed", "least_change_taken_as_resolved": "1.5 J/m²"}}}, "warnings": ["The film is perfectly ordered, and none of its elements is let gather at a face. Its contact angle is only formal."], "caution": "Some of these results are doubtful; see the notes after them.", "work_of_adhesion_J_per_m2": 2.18, "work_to_part_J_per_m2": 2.38, "work_to_part_before_sides_relax_J_per_m2": 2.93, "work_to_part_by_PET_MAD_J_per_m2": 2.0, "given_back_as_sides_relax_J_per_m2": {"film": 0.46, "ceramic": 0.09}, "contact_angle_degrees": 0, "metal_surface_energy_J_per_m2": 1.09, "ceramic_surface_energy_mean_of_both_faces_J_per_m2": 3.33, "first_layer_above_highest_ceramic_atom_angstrom": 1.63, "first_layer_to_nearest_ceramic_atom": {"Ag–V": {"least_angstrom": 2.51, "mean_angstrom": 2.81, "film_atoms": 6, "film_atoms_near_the_least": 3, "near_means_within_angstrom": 0.35}, "Ag–C": {"least_angstrom": 2.24, "mean_angstrom": 3.02, "film_atoms": 6, "film_atoms_near_the_least": 2, "near_means_within_angstrom": 0.35}, "Mg–V": {"least_angstrom": 2.81, "mean_angstrom": 2.88, "film_atoms": 6, "film_atoms_near_the_least": 6, "near_means_within_angstrom": 0.35}, "Mg–C": {"least_angstrom": 2.23, "mean_angstrom": 2.91, "film_atoms": 6, "film_atoms_near_the_least": 3, "near_means_within_angstrom": 0.35}}, "in_the_top_angstrom_of_a_cell_of_the_bare_face": "3 V and 2 C", "area_angstrom2": 89.2, "film_principal_strains": [0.0308, -0.0565], "angle_as_laid_between_film_shortest_in_plane_bond_and_face_shortest_repeat_degrees": 50.9, "k_mesh": [4, 2, 1], "crystals": ["V₂C is indexed in Pbcn, with a = 4.503 Å, b = 5.727 Å, c = 4.994 Å, as DFT relaxed it. It started from the Crystallography Open Database's entry 1533881, which PET-MAD relaxed first.", "AgMg is indexed in Pm-3m, with a = 3.288 Å, as DFT relaxed it. It started from the Crystallography Open Database's entry 1509456, which PET-MAD relaxed first."], "structure_relaxed_by_PET_MAD": {"cell_angstrom": [[6.724, 0.0, 0.0], [0.693, 13.264, 0.0], [0.0, 0.0, 28.027]], "elements": ["V", "V", "V", "V", "V", "V", "C", "C", "C", "C", "V", "V", "V", "V", "C", "C", "C", "C", "V", "V", "V", "V", "V", "V", "V", "V", "V", "V", "V", "V", "C", "C", "C", "C", "V", "V", "V", "V", "C", "C", "C", "C", "V", "V", "V", "V", "V", "V", "V", "V", "V", "V", "V", "V", "C", "C", "C", "C", "V", "V", "V", "V", "C", "C", "C", "C", "V", "V", "V", "V", "V", "V", "Mg", "Mg", "Mg", "Mg", "Mg", "Mg", "Ag", "Ag", "Ag", "Ag", "Ag", "Ag", "Mg", "Mg", "Mg", "Mg", "Mg", "Mg", "Ag", "Ag", "Ag", "Ag", "Ag", "Ag", "Mg", "Mg", "Mg", "Mg", "Mg", "Mg", "Ag", "Ag", "Ag", "Ag", "Ag", "Ag", "Mg", "Mg", "Mg", "Mg", "Mg", "Mg", "Ag", "Ag", "Ag", "Ag", "Ag", "Ag"], "positions_angstrom": [[2.548, 0.775, 5.5], [6.256, 7.407, 5.5], [5.268, 0.414, 6.039], [2.252, 7.047, 6.039], [4.353, 5.203, 6.28], [1.338, 11.836, 6.28], [2.402, 5.074, 6.149], [6.11, 11.706, 6.149], [3.93, 1.931, 6.113], [0.915, 8.563, 6.113], [0.477, 4.966, 6.545], [4.186, 11.598, 6.545], [2.511, 3.2, 6.836], [6.22, 9.832, 6.836], [0.526, 3.021, 6.844], [4.234, 9.653, 6.844], [5.784, 6.359, 6.992], [2.768, 12.991, 6.992], [5.3, 2.971, 7.198], [2.284, 9.604, 7.198], [0.631, 1.109, 7.429], [4.34, 7.741, 7.429], [3.469, 0.838, 7.928], [0.453, 7.47, 7.928], [2.506, 5.711, 8.219], [6.215, 12.343, 8.219], [5.359, 5.434, 8.692], [2.343, 12.066, 8.692], [0.711, 3.531, 8.929], [4.42, 10.163, 8.929], [5.45, 3.458, 9.151], [2.435, 10.09, 9.151], [0.234, 0.142, 9.151], [3.943, 6.774, 9.151], [3.465, 3.301, 9.323], [7.174, 9.933, 9.323], [5.567, 1.534, 9.712], [2.56, 8.17, 9.717], [2.098, 4.67, 9.889], [5.801, 11.307, 9.882], [3.586, 1.369, 9.902], [0.576, 7.997, 9.864], [1.609, 1.268, 10.138], [5.324, 7.912, 10.102], [0.689, 6.024, 10.333], [4.395, 12.658, 10.348], [3.518, 5.764, 10.826], [7.212, 12.39, 10.824], [5.534, 4.003, 11.095], [2.527, 10.65, 11.09], [1.67, 3.732, 11.622], [5.376, 10.374, 11.608], [3.706, 1.836, 11.879], [0.711, 8.506, 11.806], [6.949, 5.117, 12.013], [3.94, 11.752, 12.024], [1.733, 1.779, 12.172], [5.472, 8.444, 12.116], [6.48, 1.611, 12.293], [3.51, 8.285, 12.28], [5.521, 6.496, 12.494], [2.505, 13.079, 12.587], [5.034, 2.955, 12.861], [2.035, 9.575, 12.868], [3.574, 6.395, 12.897], [7.265, 12.98, 12.881], [1.606, 6.342, 12.795], [5.318, 12.845, 13.005], [3.674, 4.428, 13.182], [0.657, 11.002, 13.118], [6.404, 4.12, 13.546], [3.457, 10.692, 13.544], [9.23, 15.375, 14.412], [8.516, 10.412, 15.731], [9.131, 19.616, 15.608], [5.659, 15.237, 14.985], [5.565, 10.783, 15.462], [5.844, 19.28, 15.36], [7.746, 17.194, 16.008], [7.478, 13.03, 15.307], [6.615, 8.242, 14.524], [10.655, 17.29, 15.828], [10.446, 12.929, 15.378], [10.474, 8.503, 15.532], [9.268, 17.253, 18.13], [8.937, 12.733, 17.837], [8.715, 8.38, 17.925], [5.758, 17.105, 17.909], [5.596, 12.921, 17.716], [5.506, 8.375, 17.663], [7.488, 14.963, 17.639], [7.061, 10.627, 18.02], [7.549, 19.348, 17.962], [10.574, 14.968, 17.474], [10.604, 10.585, 17.801], [11.065, 19.505, 17.781], [9.067, 15.003, 20.202], [8.836, 10.582, 20.202], [9.299, 19.425, 20.202], [5.705, 15.003, 20.202], [5.474, 10.582, 20.202], [5.936, 19.425, 20.202], [7.502, 17.214, 20.203], [7.271, 12.793, 20.203], [7.04, 8.371, 20.203], [10.864, 17.214, 20.203], [10.633, 12.793, 20.203], [10.402, 8.371, 20.203], [9.183, 17.214, 22.527], [8.952, 12.793, 22.527], [8.721, 8.371, 22.527], [5.821, 17.214, 22.527], [5.59, 12.793, 22.527], [5.358, 8.371, 22.527], [7.386, 15.003, 22.527], [7.155, 10.582, 22.527], [7.618, 19.425, 22.527], [10.748, 15.003, 22.527], [10.517, 10.582, 22.527], [10.98, 19.425, 22.527]]}, "structure_relaxed_by_DFT": {"cell_angstrom": [[6.724, 0.0, 0.0], [0.693, 13.264, 0.0], [0.0, 0.0, 28.027]], "elements": ["V", "V", "V", "V", "V", "V", "C", "C", "C", "C", "V", "V", "V", "V", "C", "C", "C", "C", "V", "V", "V", "V", "V", "V", "V", "V", "V", "V", "V", "V", "C", "C", "C", "C", "V", "V", "V", "V", "C", "C", "C", "C", "V", "V", "V", "V", "V", "V", "V", "V", "V", "V", "V", "V", "C", "C", "C", "C", "V", "V", "V", "V", "C", "C", "C", "C", "V", "V", "V", "V", "V", "V", "Mg", "Mg", "Mg", "Mg", "Mg", "Mg", "Ag", "Ag", "Ag", "Ag", "Ag", "Ag", "Mg", "Mg", "Mg", "Mg", "Mg", "Mg", "Ag", "Ag", "Ag", "Ag", "Ag", "Ag", "Mg", "Mg", "Mg", "Mg", "Mg", "Mg", "Ag", "Ag", "Ag", "Ag", "Ag", "Ag", "Mg", "Mg", "Mg", "Mg", "Mg", "Mg", "Ag", "Ag", "Ag", "Ag", "Ag", "Ag"], "positions_angstrom": [[2.548, 0.775, 5.5], [6.256, 7.407, 5.5], [5.268, 0.414, 6.039], [2.252, 7.047, 6.039], [4.353, 5.203, 6.28], [1.338, 11.836, 6.28], [2.402, 5.074, 6.149], [6.11, 11.706, 6.149], [3.93, 1.931, 6.113], [0.915, 8.563, 6.113], [0.477, 4.966, 6.545], [4.186, 11.598, 6.545], [2.511, 3.2, 6.836], [6.22, 9.832, 6.836], [0.526, 3.021, 6.844], [4.234, 9.653, 6.844], [5.784, 6.359, 6.992], [2.768, 12.991, 6.992], [5.3, 2.971, 7.198], [2.284, 9.604, 7.198], [0.631, 1.109, 7.429], [4.34, 7.741, 7.429], [3.469, 0.838, 7.928], [0.453, 7.47, 7.928], [2.506, 5.711, 8.219], [6.215, 12.343, 8.219], [5.359, 5.434, 8.692], [2.343, 12.066, 8.692], [0.711, 3.531, 8.929], [4.42, 10.163, 8.929], [5.45, 3.458, 9.151], [2.435, 10.09, 9.151], [0.234, 0.142, 9.151], [3.943, 6.774, 9.151], [3.465, 3.301, 9.323], [7.174, 9.933, 9.323], [5.57, 1.536, 9.699], [2.565, 8.172, 9.701], [2.104, 4.672, 9.87], [5.796, 11.312, 9.885], [3.596, 1.377, 9.892], [0.593, 8.016, 9.882], [1.61, 1.291, 10.081], [5.33, 7.932, 10.056], [0.692, 6.03, 10.301], [4.382, 12.661, 10.34], [3.529, 5.755, 10.794], [7.218, 12.38, 10.799], [5.578, 3.984, 11.084], [2.549, 10.65, 11.081], [1.676, 3.708, 11.574], [5.356, 10.366, 11.604], [3.711, 1.838, 11.858], [0.729, 8.482, 11.84], [6.992, 5.102, 11.987], [3.926, 11.754, 12.035], [1.734, 1.752, 12.097], [5.462, 8.417, 12.045], [6.478, 1.626, 12.256], [3.494, 8.254, 12.273], [5.591, 6.482, 12.429], [2.485, 13.088, 12.56], [5.067, 2.951, 12.872], [2.043, 9.58, 12.864], [3.658, 6.368, 12.857], [7.248, 13.004, 12.85], [1.719, 6.178, 12.826], [5.295, 12.863, 12.957], [3.72, 4.385, 13.034], [0.675, 11.042, 13.063], [6.434, 4.152, 13.547], [3.418, 10.699, 13.568], [9.133, 15.507, 14.271], [8.284, 10.84, 15.722], [8.116, 20.348, 15.341], [5.384, 15.439, 14.98], [5.418, 11.247, 15.518], [5.136, 19.57, 15.073], [6.977, 17.702, 16.039], [7.293, 13.414, 15.149], [5.643, 8.926, 14.218], [9.674, 17.92, 15.363], [10.187, 13.09, 15.254], [9.86, 8.663, 15.47], [8.776, 17.604, 17.962], [8.491, 13.116, 17.75], [8.24, 8.758, 17.842], [5.037, 17.385, 17.741], [5.104, 13.379, 17.654], [5.06, 8.73, 17.41], [7.015, 15.379, 17.558], [6.606, 11.021, 17.97], [7.046, 19.732, 17.924], [9.95, 15.347, 17.014], [10.24, 10.976, 17.711], [10.518, 19.841, 17.602], [8.575, 15.362, 20.092], [8.344, 10.94, 20.092], [8.806, 19.783, 20.092], [5.213, 15.362, 20.092], [4.982, 10.94, 20.092], [5.444, 19.783, 20.092], [7.01, 17.572, 20.092], [6.778, 13.151, 20.092], [6.547, 8.729, 20.092], [10.372, 17.572, 20.092], [10.141, 13.151, 20.092], [9.909, 8.729, 20.092], [8.691, 17.572, 22.416], [8.46, 13.151, 22.416], [8.228, 8.729, 22.416], [5.328, 17.572, 22.416], [5.097, 13.151, 22.416], [4.866, 8.729, 22.416], [6.894, 15.362, 22.416], [6.663, 10.94, 22.416], [7.125, 19.783, 22.416], [10.256, 15.362, 22.416], [10.025, 10.94, 22.416], [10.487, 19.783, 22.416]]}, "work_of_adhesion_is_capped": "The calculated work to part is larger than the metal's own work of cohesion, so the work of adhesion is the latter. The work to part is the interface's, and a margin of under about 0.1 J/m² doesn't settle which would break first.", "notes_on_the_results": {"warnings": ["The first layer's atoms have moved sideways against one another by 0.5 Å in rms, so that layer has turned or rearranged under the rest of the film, and the results are for that structure. In PET-MAD this placing takes 2.00 J/m² to part, against a median of 2.00 for all 16."]}, "run_times": ["search of a film's placings with PET-MAD (120 atoms): 121 s on 16 vCPUs (AMD EPYC).", "r²SCAN+rVV10 relaxation of a slab, 5 runs (48 to 120 atoms): 24 to 1,157 s each on 16 vCPUs (AMD EPYC)."]}